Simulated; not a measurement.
{"film": "amorphous InGaZnO₄", "defect": "one added H", "method": "Plane-wave PAW DFT in VASP 6.6.1, with the potentials In_d, Ga_d_GW, Zn, O and H, at 450 eV, in a periodic amorphous cell of about 72 metal atoms, made self-consistent at the one k-point (¼, ¼, ¼). Each run begins with a rough one in PBEsol, which in a charged cell gives a BRMIX warning, as it starts from neutral atoms. Every run is a single point at a structure that r²SCAN relaxed in our DFT code, in a cell that a learned potential had quenched. A defect's structure is a minimum from a search about one site. It needn't be the lowest there, nor its charge the stable one. The cell has one defect for about 100 O, and a uniform background cancels any charge. Its O are matched to the perfect film's by the least movement, which also names any vacant site, and a distance from the defect is from the nearest of that site and its H. r²SCAN and LAK are meta-GGAs, and HSE06 is a screened hybrid. A quadrupole coupling, as NMR sees it, is C_Q = eQV_zz/h, where V_zz is the largest principal value in size of the electric field gradient at the nucleus, with the atoms at rest and no spin. η is that tensor's asymmetry, from 0 to 1, and near 1 the sign of C_Q means little. Q is 2.85783 for ²H, −25.58 for ¹⁷O, 772 for ¹¹⁵In, 107 for ⁷¹Ga and 122 for ⁶⁷Zn, in mb (Pyykkö, Mol. Phys. 116, 1328, 2018), the last good to 8%. The cores are frozen, so their polarisation is left out. The atoms described are any H, any hydroxyl's O, the nearest metal to any H on metal and, where electrons are trapped, the nearby metal or pair of metals whose spheres gain most s electrons in r²SCAN. Beside an H, those must also match the metals that hold the electrons in our DFT code. If that leaves no O or no metal, the most changed one is added, which is that within 4 Å whose 1s level the defect moves most, up or down. In, Ga and Zn count as bonded to O within 2.65, 2.35 and 2.5 Å, and to H within 2.45, 2.2 and 2.25, and H to O within 1.3.", "film's_making": "The film is modelled by 8 cubic, periodic and stoichiometric cells of 168 atoms, with no surface and no hydrogen of their own. A learned potential cooled each from a melt, at 10 K/ps from 1,900 to 700 K, at no pressure. r²SCAN relaxed the cells to zero pressure, though a cube keeps a shear stress of about 1 GPa, and aged them: it put a vacancy (neutral, and +2) or a proton at each O, or a hydride beside each metal atom, relaxed, undid that and relaxed again, and kept any form that was over 0.04 eV lower with no O–O or metal–metal bond. A wider search can still find lower ones. A sputtered or ALD film isn't made so, and its structure may differ.", "known_errors": "Against PySCF's r²SCAN with all electrons in 11 small molecules, the gradients at In, Ga and Zn were on average 10 to 12% too small with the usual potentials, and 2 to 4% with semicore ones, which free the next s and p shells. With either they were about 4% too small at O, and 3% too large at H. In four cells of amorphous InGaZnO₄, semicore potentials raised In's by 10%, Ga's by 9% and Zn's by 4%. No value here is corrected for that. In five defects' cells with the usual potentials, a cutoff of 600 eV or four k-points moved an element's in r²SCAN by under 1% on average. No larger cell was tried, and no second code has repeated a film.", "lab_check": "Against seven measured couplings of Zn, Ga and O in crystalline oxides and hydroxides, r²SCAN's median miss was 20%, which misses our bar of 15%, LAK's 20% and HSE06's 18%. r²SCAN's were 20 to 26% too small at three Ga, 43% at the one Zn, and up to 17% too large at three O. With semicore potentials, which we tried afterwards, its median miss was 18%. We found none at In or H, or in a film.", "series": "Quadrupole couplings: added H atoms in amorphous InGaZnO₄", "cell": {"name": "cell 5, site 152", "atoms_with_no_defect": "In24 Ga24 Zn24 O96", "side_Å": 12.84, "film's_density_g/cm³": 5.84}, "charge": "+1", "hydrogen_is": "a hydroxyl", "atoms_within_4_Å_of_the_defect_or_described_below,_by_their_numbers_in_this_cell,_xyz_in_Å": "H 168: 0.00 0.00 0.00; O 86: 0.02 -0.60 -0.78; O 149: 0.96 0.63 1.44; Zn 71: 2.00 -0.98 0.31; O 152: -1.56 1.63 -0.24; Ga 39: -1.47 -1.75 -0.43; In 6: -0.56 1.08 -2.09; O 146: -1.99 -0.83 1.12; In 11: -0.33 -0.77 2.47; Zn 63: -0.55 2.27 1.39; O 79: 0.94 -2.16 1.52; Ga 24: -3.19 0.78 0.24; O 139: -1.20 1.21 3.02; O 80: 2.83 -1.61 -1.35; O 155: -3.01 -1.36 -1.38; O 114: -1.15 -0.64 -3.40; O 84: 1.18 0.89 -3.34; O 140: -1.13 -3.50 -0.25; Ga 35: 2.12 1.15 2.81; Zn 69: 2.60 -0.30 -2.75; O 122: 0.43 3.15 -2.11; O 82: 3.20 2.04 -0.90", "about_this_form": ["A wider search in r²SCAN has since found a lower form at this site and charge."], "nuclei": [{"nucleus": "²H of atom 168", "is": "a hydroxyl's H", "neighbours_(and_how_many_O_each_metal_has)": "nearest O at 0.982 and 1.84 Å; its O has Ga at 1.92 Å (4 O), In at 2.21 Å (6 O), Zn at 2.29 Å (5 O)", "C_Q_MHz": {"r²SCAN": 0.238, "LAK": 0.237, "HSE06": 0.24}, "η": {"r²SCAN": 0.07, "LAK": 0.07, "HSE06": 0.07}}, {"nucleus": "¹⁷O of atom 86", "is": "a hydroxyl's O", "neighbours_(and_how_many_O_each_metal_has)": "Ga at 1.92 Å (4 O), In at 2.21 Å (6 O), Zn at 2.29 Å (5 O); H at 0.982 Å", "from_the_defect_Å": 0.98, "in_the_perfect_film": "Ga at 1.82 Å (4 O), Zn at 2.02 Å (5 O), In at 2.10 Å (6 O)", "moved_from_there_Å": 0.19, "in_the_perfect_film_in_r²SCAN": {"C_Q_MHz": 5.69, "η": 0.52}, "C_Q_MHz": {"r²SCAN": -5.02, "LAK": -5.34, "HSE06": -5.0}, "η": {"r²SCAN": 0.63, "LAK": 0.6, "HSE06": 0.64}}, {"nucleus": "⁷¹Ga of atom 39", "is": "the most changed metal within 4 Å", "neighbours": "O at 1.79, 1.85, 1.88 and 1.92 Å; nearest metal Ga at 3.09 Å", "from_the_defect_Å": 2.33, "in_the_perfect_film": "O at 1.81, 1.82, 1.89 and 1.92 Å; nearest metal Ga at 3.10 Å", "moved_from_there_Å": 0.12, "in_the_perfect_film_in_r²SCAN": {"C_Q_MHz": 20.6, "η": 0.67}, "C_Q_MHz": {"r²SCAN": 20.4, "LAK": 20.4, "HSE06": 21.1}, "η": {"r²SCAN": 0.92, "LAK": 0.94, "HSE06": 0.94}}], "other_atoms_within_4_Å": {"columns": "the atom (and its neighbours), its distance from the defect in Å, C_Q in MHz in the perfect film in r²SCAN, the same here in r²SCAN, LAK and HSE06, and η here in r²SCAN", "rows": ["O 149 (InGaZn2) 1.84 -1.90 -2.38 -2.30 -2.42 0.28", "Zn 71 (5 O) 2.25 17.8 21.4 21.9 21.7 0.93", "O 152 (InGaZn) 2.27 3.59 4.42 4.21 4.57 0.44", "In 6 (6 O) 2.42 270 154 152 161 0.76", "O 146 (In2Ga2) 2.43 2.50 2.63 2.53 2.70 0.02", "In 11 (5 O) 2.61 126 171 170 179 0.57", "Zn 63 (5 O) 2.72 4.2 -3.7 -3.9 -3.9 0.38", "O 79 (InGaZn) 2.80 5.82 5.90 5.57 6.06 0.41", "Ga 24 (5 O) 3.29 -19.6 -19.4 -19.7 -20.2 0.36", "O 139 (In2GaZn) 3.47 -1.72 -1.66 -1.63 -1.68 0.59", "O 80 (InZn3) 3.52 1.62 1.85 1.70 1.92 0.29", "O 155 (InGa2) 3.58 3.62 3.56 3.29 3.76 0.53", "O 114 (In2Ga) 3.65 -4.78 4.47 -4.12 4.77 0.98", "O 84 (In3Zn) 3.66 -1.95 -1.75 -1.72 -1.81 0.91", "O 140 (InGaZn) 3.69 5.81 6.02 5.63 6.21 0.48", "Ga 35 (4 O) 3.71 19.0 18.9 19.0 19.7 0.46", "Zn 69 (4 O) 3.80 -20.7 -20.1 -20.3 -21.1 0.84", "O 122 (In3Ga) 3.82 -1.18 1.13 1.07 1.18 0.90", "O 82 (InGaZn) 3.90 3.64 3.54 3.26 3.76 0.69"]}, "run_times": ["r²SCAN ground state, with core levels and field gradients, in VASP, 2 runs (168 to 169 atoms): 502 to 658 s each on 16 vCPUs (AMD EPYC, Intel Xeon).", "LAK ground state, with core levels and field gradients, in VASP (169 atoms): 1,031 s on 16 vCPUs (Intel Xeon).", "HSE06 ground state, with core levels and field gradients, in VASP (169 atoms): 4,100 s on 16 vCPUs (Intel Xeon)."]}